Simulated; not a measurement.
{"formula": "LiFePt6", "space_group": "Fm-3m", "property": "Bader charges", "method": {"name": "r²SCAN, with Bader's analysis of the density", "program": "our DFT code", "known_error": "In our tests on over 100 crystals, our DFT code's and VASP's mean charges of an element differed by 0.01 e in the median, and by about 0.3 e at most, in perchlorates, where our DFT code's match a calculation with all the electrons."}, "notes": ["A Bader charge is not an oxidation state: in a salt it's usually smaller, and in an alloy it also counts how the atoms share the space.", "Our own script averages the atoms' charges, and gives any maximum of the density on a bond between two like atoms of a non-metal or metalloid to those atoms.", "Electrons between the atoms, as in an electride, count as an atom's unless the density has a maximum there.", "The values leave out spin–orbit coupling.", "The remaining notes are on the crystal's structure and ground state.", "r²SCAN can give a metal moments that are too large, or that the real one lacks, and can choose the wrong order."], "values": {"mean_charges_e": {"Li": 0.87, "Fe": 1.03, "Pt": -0.32}, "mean_basin_volumes_Å3": {"Li": 3.0, "Fe": 9.4, "Pt": 17.2}}, "structure": {"cell": {"a": 7.732}, "sites": [["Li", "4a", 0, 0, 0], ["Fe", "4b", 0.5, 0.5, 0.5], ["Pt", "24d", 0, 0.25, 0.25]], "relaxed_in": "r²SCAN", "starting_structure": "a calculated one, made by putting other elements into a structure from the Materials Project or the Crystallography Open Database and relaxing it with the learned potential PET-OMat"}, "ground_state": {"method": "r²SCAN", "program": "our DFT code", "energy_above_hull_meV_per_atom": 0, "magnetic_order": "ferromagnetic"}, "run_times": {"this_property": ["Our DFT code, r²SCAN single point with Bader charges (8 atoms, 9×9×9 k-mesh, spin-polarised): 50 s on 4 vCPUs (Intel Xeon)."]}}